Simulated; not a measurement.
{"subject": "A step of wet etching: the Si–H bond of Si(GeH₃)(SiH₃)(OH)–H, attacked in water by H₂O₂, as an oxidant, with 3 further water molecules", "context": "The cluster is a free molecule that stands for one site of SiGe, with no lattice to hold it. The etchant is met in peroxide baths. Clusters and etchants are crossed systematically, so this needn't be a workable etch, and one step's rate isn't a film's etch rate.", "cluster_smiles": "O[Si:1]([SiH3])([GeH3])[H:2]", "etchant_smiles": "[OH:3][OH:4]", "numbered_atoms": "1 is the centre, 2 leaves it, and 3 or an atom like it attacks, and parts from 4. Protons on N, O, S and halogens are free to move, so the names are of the starting forms.", "total_charge": 0, "method": {"search": "A learned potential (OrbMol-v2), with a correction for the solvent that we fitted to DFT, searched at random for the complexes, intermediates and saddles, with protons passing directly or by way of the other molecules. It kept only paths on which the named etchant breaks the named bond, though a water may bind the centre too, and which leave the cluster's other bonds whole. So an attack by another of the molecules, on another bond or on a capping group may be faster. Most of that search ran on a quicker network that we taught to copy the potential, which then refined the lowest. All structures are closed shells, so no path by way of radicals, or of the solid's own electrons and holes, was searched.", "structures_and_vibrations": "B3LYP-D4 in PySCF, in a C-PCM continuum of water with SMD's radii (but at least 2 Å for metals), then converged the lowest candidates, followed each saddle downhill to both its ends by relaxations in short steps, and gave the vibrations, by differences of its forces. Its basis is def2-SVP on H to F, and def2-TZVP on heavier atoms without the main groups' f functions, with diffuse functions on N, chalcogens and halogens. Every structure, vibration and energy here is from DFT or beyond. ", "energies": "Final energies are single points by PySCF, in the def2-TZVPD basis with density fitting, in SMD's continuum of water at 25 °C, with SMD18's radii for Br and I and at least 2 Å for each metal. Elements past Kr have def2's scalar-relativistic core potentials, and there is no other relativity, no spin–orbit coupling and no counterpoise correction. The second continuum is C-PCM, with 1.2 times the van der Waals radii (1.32 Å for H, and at least 2.4 Å for metals) and no surface tensions. The values in a vacuum are on the same structures. There most ions with two or more negative charges don't bind their last electrons, which only the basis holds in. CCSD(T) is a composite estimate of its basis limit in a vacuum, with ωB97M-V's solvation energy added: Hartree–Fock in quadruple zeta, MP2's correlation extrapolated from triple and quadruple zeta (both by PySCF), and Psi4's DLPNO-CCSD(T) less its local MP2 in triple zeta, with its normal cut-offs, but for a tight one on pairs and looser ones on triples. The bases are jun-cc-pV(n+d)Z for H, B to F and Al to Cl, cc-pwCVnZ for the d block, and aug-cc-pwCVnZ less its highest diffuse shell for the heavier p block, with core potentials from Cu on. The d block's outer cores and the heavier p block's d shells are correlated, and other cores are frozen. On 14 small reactions of ours, the local approximation was 0.014 eV (0.6% of their mean size) from canonical CCSD(T) on average, and at most 0.04 eV (3%), and bound every complex a little too weakly.", "charges_and_bond_orders": "Charges, Wiberg's bond orders (both in intrinsic atomic orbitals) and frontier levels are ωB97M-V's in SMD. Atoms are numbered by their lines in that point's own structure, and angles are in degrees.", "free_energies": "A free energy adds to each method's energy the zero-point and thermal terms of a rigid rotor and harmonic oscillator, with Grimme's free-rotor entropy for soft modes, at 1 mol/L. Each state is the lowest arrangement that was found for it, with no symmetry number or entropy of conformers, so values are for one bond. Changes of conformer and of hydrogen bonds, the moves of protons away from an intermediate's centre or within the reactants' and products' complexes, and a metal's uptake of water are all taken to be fast.", "barriers_and_rates": "The barrier is the largest rise in free energy along the path, from the separate reactants, their complex, or any intermediate that is reached before that rise's top. B3LYP-D4, with estimated thermal terms, judges which minima off the path are so reached. But where such a minimum seemed deep enough to raise the barrier, and its way in lay within about 30 kJ/mol of that top, ωB97M-V at 25 °C settles it for all methods. Every method's barrier is along the path that is lowest by ωB97M-V, which needn't be its own lowest. Rates are Eyring's, with no tunnelling or recrossing. The continuum is that of pure water at 25 °C at every temperature, which is a rough stand-in for a hot or concentrated bath, and its own entropy is counted in the energy. Bringing molecules together costs a gas's entropy here, so a barrier from the separate reactants probably grows too fast with temperature, by roughly 15 kJ/mol in 100 K, and these rates give no reliable activation energy."}, "known_errors": "These calculations missed their check against measurements, in every method. On 31 measured rates of molecules in water, ωB97M-V's barriers are 13 kJ/mol (17%) off on average, which is over a hundredfold in rate. It orders 49 of 53 clearly different pairs of molecules' rates rightly, but its differences are about as far off as the measured ones are large. Against 19 etch rates of Si, Ge and their compounds, each taken as one site's barrier, it's 27 kJ/mol (30%) off, and orders only 16 of 21 clear pairs rightly, so it doesn't predict selectivities. Its 22 activation energies are 30 kJ/mol (51%) too low on average. No molecule tested an oxidation, fluoride's attack on Si, or any bond of Si or Ge but Si–O, and nothing tested HfO₂, ZrO₂, a low-k film or any III–V compound but AlN. For Si–Si and Si–H bonds, ωB97M-V's barriers are 4 kJ/mol (5%) off on average against five etch rates of silicon, in baths with no oxidant. In our oxidations by peroxides, ωB97M-V is on average 14 kJ/mol (about 12% of the barrier) above CCSD(T) at 100 highest saddles whose O–O is over 1.7 Å, by up to 49, but on average level with it at 292 shorter ones. So a barrier with a long O–O is probably too high, and its choice between two mechanisms with unlike O–O lengths is unreliable. The products' complex is the lowest oxidised form that was found, which may lie further steps beyond the last saddle. In our own tests, three new searches in place of the one, with an earlier and less thorough way of following them up, moved 102 barriers by 4 kJ/mol (6%) on average, 13 of them by over 10, and by at most 26. Converging and vibrating the structures again in a triple-zeta basis on every atom moved 21 smaller cases' barriers by 1.2 kJ/mol (1.4%) on average, and by at most 4. The forces leave out the grid's response. Adding it, on a finer grid, moved 34 structures' free energies by 0.3 kJ/mol on average (0.4% of a typical barrier), and by at most 3.", "separate_reactants": {"about": "The zero of every level is the cluster alone at 1 mol/L, and the etchant together with its waters at 1 mol/L, each in the continuum.", "cluster": {"centre": "Si2", "centre's_charge": 0.74, "centre's_neighbours": [{"atoms": "Si2–H6", "group": "H, which leaves", "length_ang": 1.485, "bond_order": 0.93, "charge": -0.14}, {"atoms": "Si2–O1", "group": "OH", "length_ang": 1.676, "bond_order": 0.74, "charge": -0.91, "hydrogen_bonds_accepted": 0, "angle_from_the_leaving_atom": 104}, {"atoms": "Si2–Si3", "group": "SiH₃", "length_ang": 2.354, "bond_order": 0.96, "charge": 0.35, "angle_from_the_leaving_atom": 109}, {"atoms": "Si2–Ge4", "group": "GeH₃", "length_ang": 2.399, "bond_order": 0.95, "charge": 0.18, "angle_from_the_leaving_atom": 109}], "highest_filled_eV": -9.177, "lowest_empty_eV": 0.84}, "etchant_with_its_waters": {"molecules": "H₂O₂ + 3 H₂O", "highest_filled_eV": -10.452}}, "mechanism": "oxidation in several steps", "lowest_path_found": [{"point": "the reactants' complex", "molecules": "GeSi₂H₈O + H₂O₂ + 3 H₂O", "free_energy_at_25_C_kJ_per_mol": {"ωB97M-V": 22.3, "PBE0-D3(BJ)": 17.8, "r²SCAN-D4": 16.6, "LC-ωPBE-D3(BJ)": 23.3, "ωB97M-V in C-PCM": 25.5}, "energy_without_thermal_terms_by_ωB97M-V_kJ_per_mol": -37.0, "centre": "Si2", "centre's_charge": 0.72, "centre's_neighbours": [{"atoms": "Si2–H5", "group": "H, which leaves", "length_ang": 1.488, "bond_order": 0.92, "charge": -0.14}, {"atoms": "Si2–O1", "group": "OH", "length_ang": 1.673, "bond_order": 0.74, "charge": -0.89, "hydrogen_bonds_accepted": 1, "angle_from_the_leaving_atom": 107}, {"atoms": "Si2–Si3", "group": "SiH₃", "length_ang": 2.353, "bond_order": 0.97, "charge": 0.35, "angle_from_the_leaving_atom": 110}, {"atoms": "Si2–Ge4", "group": "GeH₃", "length_ang": 2.398, "bond_order": 0.95, "charge": 0.19, "angle_from_the_leaving_atom": 108}], "imaginary_modes_counted_as_real_per_cm": ["10i"]}, {"point": "saddle 1", "what": "Between the two ends of its descents, Si2–O7 forms and H23 moves from O7 to O9.", "unstable_mode_per_cm": "421i", "that_mode_mostly_changes": ["O7–H23", "O9–H23"], "free_energy_at_25_C_kJ_per_mol": {"ωB97M-V": 71.0, "PBE0-D3(BJ)": 67.5, "r²SCAN-D4": 56.0, "LC-ωPBE-D3(BJ)": 74.1, "ωB97M-V in C-PCM": 73.3}, "energy_without_thermal_terms_by_ωB97M-V_kJ_per_mol": 20.6, "note": "By ωB97M-V, with the thermal terms, it lies under a neighbouring minimum, and so is no barrier from that side.", "centre": "Si2", "centre's_charge": 0.79, "centre's_neighbours": [{"atoms": "Si2–H5", "group": "H, which leaves", "length_ang": 1.541, "bond_order": 0.78, "charge": -0.26}, {"atoms": "Si2–O1", "group": "OH", "length_ang": 1.714, "bond_order": 0.67, "charge": -0.87, "hydrogen_bonds_accepted": 1, "angle_from_the_leaving_atom": 93}, {"atoms": "Si2–Si3", "group": "SiH₃", "length_ang": 2.351, "bond_order": 0.94, "charge": 0.33, "angle_from_the_leaving_atom": 95}, {"atoms": "Si2–Ge4", "group": "GeH₃", "length_ang": 2.411, "bond_order": 0.9, "charge": 0.15, "angle_from_the_leaving_atom": 93}, {"atoms": "Si2–O7", "group": "O(O)", "length_ang": 1.995, "bond_order": 0.32, "charge": -0.47, "hydrogen_bonds_accepted": 1, "angle_from_the_leaving_atom": 175}], "other_changing_bonds": [{"atoms": "O7–H23", "length_ang": 1.266, "bond_order": 0.37}, {"atoms": "O9–H23", "length_ang": 1.159, "bond_order": 0.47}]}, {"point": "intermediate 1", "what": "an adduct", "molecules": "GeSi₂H₉O₃⁻ + H₃O⁺ + 2 H₂O", "free_energy_at_25_C_kJ_per_mol": {"ωB97M-V": 76.8, "PBE0-D3(BJ)": 72.8, "r²SCAN-D4": 60.6, "LC-ωPBE-D3(BJ)": 81.2, "ωB97M-V in C-PCM": 81.8}, "energy_without_thermal_terms_by_ωB97M-V_kJ_per_mol": 16.2, "centre": "Si2", "centre's_charge": 0.8, "centre's_neighbours": [{"atoms": "Si2–H5", "group": "H, which leaves", "length_ang": 1.545, "bond_order": 0.77, "charge": -0.27}, {"atoms": "Si2–O1", "group": "OH", "length_ang": 1.729, "bond_order": 0.64, "charge": -0.86, "hydrogen_bonds_accepted": 1, "angle_from_the_leaving_atom": 92}, {"atoms": "Si2–Si3", "group": "SiH₃", "length_ang": 2.352, "bond_order": 0.94, "charge": 0.32, "angle_from_the_leaving_atom": 94}, {"atoms": "Si2–Ge4", "group": "GeH₃", "length_ang": 2.416, "bond_order": 0.89, "charge": 0.15, "angle_from_the_leaving_atom": 91}, {"atoms": "Si2–O7", "group": "O(O)", "length_ang": 1.908, "bond_order": 0.39, "charge": -0.51, "hydrogen_bonds_accepted": 1, "angle_from_the_leaving_atom": 172}]}, {"point": "saddle 2", "what": "Between the two ends of its descents, H5–O7 forms, Si2–H5 breaks, O6–O7 breaks and H19 moves from O9 to O6.", "unstable_mode_per_cm": "586i", "that_mode_mostly_changes": ["H5–O7", "O6–O7"], "free_energy_at_25_C_kJ_per_mol": {"ωB97M-V": 126.7, "PBE0-D3(BJ)": 107.0, "r²SCAN-D4": 70.3, "LC-ωPBE-D3(BJ)": 145.1, "ωB97M-V in C-PCM": 130.4}, "energy_without_thermal_terms_by_ωB97M-V_kJ_per_mol": 67.8, "centre": "Si2", "centre's_charge": 0.89, "centre's_neighbours": [{"atoms": "Si2–H5", "group": "H, which leaves", "length_ang": 1.605, "bond_order": 0.57, "charge": -0.19}, {"atoms": "Si2–O1", "group": "OH", "length_ang": 1.737, "bond_order": 0.58, "charge": -0.89, "hydrogen_bonds_accepted": 1, "angle_from_the_leaving_atom": 160}, {"atoms": "Si2–Si3", "group": "SiH₃", "length_ang": 2.353, "bond_order": 0.92, "charge": 0.32, "angle_from_the_leaving_atom": 93}, {"atoms": "Si2–Ge4", "group": "GeH₃", "length_ang": 2.41, "bond_order": 0.89, "charge": 0.13, "angle_from_the_leaving_atom": 90}, {"atoms": "Si2–O7", "group": "O(O)", "length_ang": 1.739, "bond_order": 0.6, "charge": -0.54, "hydrogen_bonds_accepted": 1, "angle_from_the_leaving_atom": 64}], "other_changing_bonds": [{"atoms": "H5–O7", "length_ang": 1.782, "bond_order": 0.17}, {"atoms": "O6–O7", "length_ang": 1.662, "bond_order": 0.76}, {"atoms": "O6–H19", "length_ang": 1.49, "bond_order": 0.21}, {"atoms": "O9–H19", "length_ang": 1.045, "bond_order": 0.62}]}, {"point": "the products' complex", "molecules": "GeSi₂H₈O₂ + 4 H₂O", "free_energy_at_25_C_kJ_per_mol": {"ωB97M-V": -420.4, "PBE0-D3(BJ)": -418.1, "r²SCAN-D4": -421.6, "LC-ωPBE-D3(BJ)": -421.5, "ωB97M-V in C-PCM": -422.8}, "energy_without_thermal_terms_by_ωB97M-V_kJ_per_mol": -482.4, "centre": "Si2", "centre's_charge": 1.07, "centre's_neighbours": [{"atoms": "Si2–H5", "group": "H(O), which leaves", "length_ang": 2.915, "bond_order": 0, "charge": 0.39}, {"atoms": "Si2–O1", "group": "OH", "length_ang": 1.665, "bond_order": 0.75, "charge": -0.9, "hydrogen_bonds_accepted": 0}, {"atoms": "Si2–Si3", "group": "SiH₃", "length_ang": 2.352, "bond_order": 0.94, "charge": 0.34}, {"atoms": "Si2–Ge4", "group": "GeH₃", "length_ang": 2.395, "bond_order": 0.93, "charge": 0.18}, {"atoms": "Si2–O9", "group": "OH", "length_ang": 1.664, "bond_order": 0.75, "charge": -0.9, "hydrogen_bonds_accepted": 1}]}], "barrier": {"at_25_C_kJ_per_mol": {"ωB97M-V": 126.7, "PBE0-D3(BJ)": 107.0, "r²SCAN-D4": 70.3, "LC-ωPBE-D3(BJ)": 145.1, "ωB97M-V in C-PCM": 130.4}, "range_over_the_methods_kJ_per_mol": 74.8, "that_range_as_percent_of_ωB97M-V's_barrier": 59, "by_ωB97M-V_it_runs": "from the separate reactants to saddle 2", "its_parts_by_ωB97M-V_kJ_per_mol": {"energy_in_a_vacuum": 18.8, "the_continuum": 49.0, "zero_point_energy": 1.0, "thermal_enthalpy": -4.3, "minus_T_times_entropy": 62.2}, "the_same_rise_by_the_structures'_B3LYP-D4_kJ_per_mol": 112.9}, "rates": [{"celsius": 25, "barrier_by_ωB97M-V_kJ_per_mol": 126.7, "log10_of_the_rate_per_second_with_1_mol_per_L_of_etchant": {"ωB97M-V": -9.4, "PBE0-D3(BJ)": -5.9, "r²SCAN-D4": 0.5, "LC-ωPBE-D3(BJ)": -12.6, "ωB97M-V in C-PCM": -10.0}, "log10_of_the_dilute_rate_constant_from_the_separate_reactants_by_ωB97M-V_L_per_mol_s": -9.4}, {"celsius": 80, "barrier_by_ωB97M-V_kJ_per_mol": 138.5, "log10_of_the_rate_per_second_with_1_mol_per_L_of_etchant": {"ωB97M-V": -7.6, "PBE0-D3(BJ)": -4.7, "r²SCAN-D4": 0.7, "LC-ωPBE-D3(BJ)": -10.4, "ωB97M-V in C-PCM": -8.2}}], "another_path": {"mechanism": "oxidation in several steps", "points": ["the reactants' complex", {"point": "saddle 3", "what": "Between the two ends of its descents, Si2–O7 forms, H20 moves from O10 to O1 and H25 moves from O7 to O10.", "unstable_mode_per_cm": "41i", "that_mode_mostly_changes": ["O7–H25"], "free_energy_at_25_C_kJ_per_mol": {"ωB97M-V": 91.7, "PBE0-D3(BJ)": 91.0, "r²SCAN-D4": 76.6, "LC-ωPBE-D3(BJ)": 101.9, "ωB97M-V in C-PCM": 93.3}, "energy_without_thermal_terms_by_ωB97M-V_kJ_per_mol": 46.0, "centre": "Si2", "centre's_charge": 0.93, "centre's_neighbours": [{"atoms": "Si2–H5", "group": "H, which leaves", "length_ang": 1.493, "bond_order": 0.85, "charge": -0.2}, {"atoms": "Si2–O1", "group": "OH", "length_ang": 1.716, "bond_order": 0.65, "charge": -0.84, "hydrogen_bonds_accepted": 1, "angle_from_the_leaving_atom": 117}, {"atoms": "Si2–Si3", "group": "SiH₃", "length_ang": 2.363, "bond_order": 0.89, "charge": 0.3, "angle_from_the_leaving_atom": 123}, {"atoms": "Si2–Ge4", "group": "GeH₃", "length_ang": 2.56, "bond_order": 0.7, "charge": -0.04, "angle_from_the_leaving_atom": 89}, {"atoms": "Si2–O7", "group": "O(O)", "length_ang": 1.839, "bond_order": 0.45, "charge": -0.57, "hydrogen_bonds_accepted": 1, "angle_from_the_leaving_atom": 91}], "other_changing_bonds": [{"atoms": "O1–H20", "length_ang": 1.437, "bond_order": 0.24}, {"atoms": "O7–H25", "length_ang": 1.889, "bond_order": 0.07}, {"atoms": "O10–H20", "length_ang": 1.062, "bond_order": 0.59}]}, {"point": "intermediate 2", "what": "an adduct", "molecules": "GeSi₂H₁₀O₃ + 3 H₂O", "free_energy_at_25_C_kJ_per_mol": {"ωB97M-V": 80.8, "PBE0-D3(BJ)": 79.2, "r²SCAN-D4": 66.6, "LC-ωPBE-D3(BJ)": 90.5, "ωB97M-V in C-PCM": 80.2}, "energy_without_thermal_terms_by_ωB97M-V_kJ_per_mol": 28.7, "centre": "Si2", "centre's_charge": 0.91, "centre's_neighbours": [{"atoms": "Si2–H5", "group": "H, which leaves", "length_ang": 1.493, "bond_order": 0.86, "charge": -0.19}, {"atoms": "Si2–O1", "group": "OH₂", "length_ang": 1.777, "bond_order": 0.54, "charge": -0.72, "hydrogen_bonds_accepted": 0, "angle_from_the_leaving_atom": 115}, {"atoms": "Si2–Si3", "group": "SiH₃", "length_ang": 2.366, "bond_order": 0.9, "charge": 0.32, "angle_from_the_leaving_atom": 126}, {"atoms": "Si2–Ge4", "group": "GeH₃", "length_ang": 2.534, "bond_order": 0.74, "charge": -0.0, "angle_from_the_leaving_atom": 90}, {"atoms": "Si2–O7", "group": "O(O)", "length_ang": 1.793, "bond_order": 0.49, "charge": -0.58, "hydrogen_bonds_accepted": 0, "angle_from_the_leaving_atom": 93}]}, {"point": "saddle 4", "what": "Between the two ends of its descents, H5–O7 forms, Si2–H5 breaks, O6–O7 breaks, H19 moves from O9 to O6 and H22 moves from O1 to O9.", "unstable_mode_per_cm": "502i", "that_mode_mostly_changes": ["H5–O7", "O9–H19", "O6–O7"], "free_energy_at_25_C_kJ_per_mol": {"ωB97M-V": 129.6, "PBE0-D3(BJ)": 118.6, "r²SCAN-D4": 88.4, "LC-ωPBE-D3(BJ)": 147.2, "ωB97M-V in C-PCM": 135.1}, "energy_without_thermal_terms_by_ωB97M-V_kJ_per_mol": 85.8, "centre": "Si2", "centre's_charge": 0.91, "centre's_neighbours": [{"atoms": "Si2–H5", "group": "H, which leaves", "length_ang": 1.53, "bond_order": 0.72, "charge": -0.15}, {"atoms": "Si2–O1", "group": "OH", "length_ang": 1.687, "bond_order": 0.69, "charge": -0.88, "hydrogen_bonds_accepted": 1, "angle_from_the_leaving_atom": 122}, {"atoms": "Si2–Si3", "group": "SiH₃", "length_ang": 2.352, "bond_order": 0.92, "charge": 0.3, "angle_from_the_leaving_atom": 120}, {"atoms": "Si2–Ge4", "group": "GeH₃", "length_ang": 2.492, "bond_order": 0.78, "charge": 0.04, "angle_from_the_leaving_atom": 89}, {"atoms": "Si2–O7", "group": "O(O)", "length_ang": 1.853, "bond_order": 0.43, "charge": -0.51, "hydrogen_bonds_accepted": 1, "angle_from_the_leaving_atom": 67}], "other_changing_bonds": [{"atoms": "H5–O7", "length_ang": 1.881, "bond_order": 0.12}, {"atoms": "O6–O7", "length_ang": 1.608, "bond_order": 0.8}, {"atoms": "O6–H19", "length_ang": 1.097, "bond_order": 0.54}, {"atoms": "O9–H19", "length_ang": 1.362, "bond_order": 0.29}]}, "the products' complex"], "barrier_at_25_C_kJ_per_mol": {"ωB97M-V": 129.6, "PBE0-D3(BJ)": 118.6, "r²SCAN-D4": 88.4, "LC-ωPBE-D3(BJ)": 147.2, "ωB97M-V in C-PCM": 135.1}}, "a_third_path": {"mechanism": "oxidation in one step", "points": ["the reactants' complex", {"point": "saddle 5", "what": "Between the two ends of its descents, Si2–O6 forms, H5–O6 forms, Si2–H5 breaks, O6–O7 breaks, H18 moves from O6 to O9, H21 moves from O8 to O7, H22 moves from O9 to O10 and H25 moves from O10 to O8.", "unstable_mode_per_cm": "908i", "that_mode_mostly_changes": ["H5–O6", "Si2–H5"], "free_energy_at_25_C_kJ_per_mol": {"ωB97M-V": 162.7, "PBE0-D3(BJ)": 126.0, "r²SCAN-D4": 83.1, "LC-ωPBE-D3(BJ)": 186.6, "ωB97M-V in C-PCM": 165.2}, "energy_without_thermal_terms_by_ωB97M-V_kJ_per_mol": 115.8, "centre": "Si2", "centre's_charge": 0.77, "centre's_neighbours": [{"atoms": "Si2–H5", "group": "H, which leaves", "length_ang": 1.622, "bond_order": 0.55, "charge": -0.02}, {"atoms": "Si2–O1", "group": "OH", "length_ang": 1.643, "bond_order": 0.82, "charge": -0.91, "hydrogen_bonds_accepted": 0, "angle_from_the_leaving_atom": 108}, {"atoms": "Si2–Si3", "group": "SiH₃", "length_ang": 2.352, "bond_order": 0.96, "charge": 0.4, "angle_from_the_leaving_atom": 104}, {"atoms": "Si2–Ge4", "group": "GeH₃", "length_ang": 2.402, "bond_order": 0.93, "charge": 0.2, "angle_from_the_leaving_atom": 105}, {"atoms": "Si2–O6", "group": "OH(O)", "length_ang": 2.835, "bond_order": 0.11, "charge": -0.47, "hydrogen_bonds_accepted": 0, "angle_from_the_leaving_atom": 16}], "other_changing_bonds": [{"atoms": "H5–O6", "length_ang": 1.345, "bond_order": 0.33}, {"atoms": "O6–O7", "length_ang": 1.809, "bond_order": 0.6}]}, "the products' complex"], "barrier_at_25_C_kJ_per_mol": {"ωB97M-V": 162.7, "PBE0-D3(BJ)": 126.0, "r²SCAN-D4": 83.1, "LC-ωPBE-D3(BJ)": 186.6, "ωB97M-V in C-PCM": 165.2}}, "net_reaction": {"about": "That bond's reaction with the neutral reagent, between separate molecules in the continuum with no explicit water, each at 1 mol/L but for water, which is pure. The path's own products may differ from these, as by taking up water. Against eight measured equilibria, ωB97M-V's net reactions are 28 kJ/mol (109%) too favourable for the four in which HF replaces a borate's OH, and 6 (47%) off on average for the rest.", "smiles": "OO + O[SiH]([SiH3])[GeH3] >> O + O[Si](O)([SiH3])[GeH3]", "free_energy_at_25_C_kJ_per_mol": {"ωB97M-V": -433.0, "PBE0-D3(BJ)": -424.9, "r²SCAN-D4": -427.9, "LC-ωPBE-D3(BJ)": -433.3, "CCSD(T)": -444.0, "ωB97M-V in C-PCM": -430.5}, "energy_without_thermal_terms_by_ωB97M-V_kJ_per_mol": -449.6}, "starts_in_the_search": 8094, "series": ["Si(SiH₃)(OH)R–H, in which what changes is the group R on the centre", "Si(GeH₃)(SiH₃)(OH)–H with each etchant"], "structures_ang": {"the separate cluster": ["O -0.870 0.251 2.010", "Si 0.245 -0.109 0.812", "Si 0.818 1.804 -0.434", "Ge -0.546 -1.853 -0.632", "H -1.740 0.580 1.734", "H 1.436 -0.590 1.557", "H 1.829 1.445 -1.465", "H 1.385 2.869 0.438", "H -0.383 2.350 -1.122", "H -1.833 -1.417 -1.363", "H -0.860 -3.142 0.160", "H 0.521 -2.188 -1.696"], "the reactants' complex": ["O 0.732 1.062 0.934", "Si 1.538 -0.361 1.283", "Si 2.927 -1.005 -0.504", "Ge -0.004 -2.121 1.808", "H 2.363 -0.095 2.493", "O -2.316 2.330 -1.403", "O -2.818 1.106 -0.827", "O -1.911 1.309 1.667", "O 0.262 1.395 -1.676", "O -1.174 -0.872 -1.941", "H 0.600 1.260 -0.033", "H 3.796 -2.130 -0.064", "H 3.793 0.120 -0.950", "H 2.115 -1.462 -1.662", "H -0.868 -2.501 0.585", "H -0.961 -1.722 2.952", "H 0.764 -3.388 2.245", "H -1.365 2.115 -1.579", "H -2.542 1.186 0.135", "H -2.074 2.180 2.059", "H -0.938 1.276 1.500", "H 0.943 1.638 -2.321", "H -0.065 0.492 -1.923", "H -1.863 -0.302 -1.527", "H -0.934 -1.509 -1.250"], "saddle 1": ["O -1.669 0.305 1.132", "Si -0.821 1.305 0.029", "Si -1.908 2.185 -1.861", "Ge 1.580 1.527 0.046", "H -1.023 2.567 0.889", "O -1.681 -1.063 -1.383", "O -0.463 -0.388 -0.964", "O 3.228 -1.821 0.751", "O 0.684 -2.234 0.105", "O -0.786 -2.006 2.253", "H -2.060 0.826 1.849", "H -1.672 1.476 -3.150", "H -3.387 2.241 -1.660", "H -1.460 3.596 -2.047", "H 1.930 3.027 -0.129", "H 2.181 1.107 1.414", "H 2.381 0.755 -1.031", "H -1.553 -1.119 -2.347", "H 3.828 -1.922 -0.005", "H -1.178 -1.172 1.883", "H 3.348 -0.900 1.037", "H 1.645 -2.044 0.321", "H 0.190 -1.326 -0.419", "H -1.521 -2.636 2.305", "H 0.186 -2.286 0.981"], "intermediate 1": ["O 0.648 1.574 0.986", "Si 1.273 -0.026 0.789", "Si 1.961 -1.206 2.704", "Ge 1.242 -1.333 -1.243", "H 2.685 0.511 0.467", "O -1.194 -0.009 2.158", "O -0.549 -0.563 0.969", "O -1.920 -0.788 -3.134", "O -1.330 2.579 -0.589", "O -2.224 0.179 -0.733", "H 1.347 2.239 1.069", "H 2.298 -0.279 3.826", "H 0.996 -2.203 3.250", "H 3.220 -1.944 2.391", "H 0.168 -2.439 -1.397", "H 2.619 -2.033 -1.390", "H 1.100 -0.430 -2.499", "H -0.929 0.933 2.098", "H -0.591 2.306 0.015", "H -0.984 -0.755 -3.394", "H -2.383 -0.245 -3.793", "H -1.981 1.173 -0.755", "H -1.883 3.182 -0.068", "H -1.509 -0.223 -0.065", "H -2.081 -0.200 -1.663"], "saddle 2": ["O 0.737 0.739 1.274", "Si 0.174 1.102 -0.328", "Si 1.073 3.239 -0.731", "Ge -2.155 1.205 0.283", "H -0.232 0.883 -1.865", "O 2.072 -1.071 -0.239", "O 0.966 -0.217 -1.138", "O -0.521 -1.328 2.488", "O 0.446 -2.796 0.629", "O -0.890 -2.310 -1.540", "H 1.649 0.401 1.302", "H 0.208 4.005 -1.674", "H 2.423 3.148 -1.365", "H 1.235 4.075 0.494", "H -2.454 1.734 1.711", "H -2.832 -0.189 0.200", "H -2.942 2.114 -0.697", "H 2.631 -1.392 -0.969", "H 1.202 -2.151 0.306", "H -0.014 -2.289 1.400", "H -0.117 -0.492 2.129", "H -0.190 -2.777 -0.161", "H -1.480 -1.199 2.427", "H -0.700 -2.895 -2.290", "H -0.289 -1.539 -1.648"], "the products' complex": ["O 0.531 -0.866 -0.911", "Si 0.084 -0.566 0.664", "Si -1.508 -2.219 1.177", "Ge 2.001 -0.534 2.098", "H -0.834 -0.683 -2.100", "O -1.628 -0.440 -2.630", "O 1.207 2.855 -0.222", "O 2.370 0.890 -1.754", "O -0.576 0.957 0.790", "O -2.757 1.207 -0.744", "H 1.254 -0.281 -1.278", "H -2.027 -2.020 2.556", "H -0.895 -3.572 1.099", "H -2.654 -2.164 0.229", "H 2.770 -1.869 2.014", "H 2.968 0.601 1.698", "H 1.591 -0.314 3.570", "H -2.092 -1.277 -2.787", "H 1.765 3.181 0.501", "H 2.065 1.666 -1.220", "H 3.256 0.684 -1.419", "H -1.425 1.107 0.282", "H 0.545 2.269 0.213", "H -3.538 0.787 -0.352", "H -2.475 0.601 -1.475"], "saddle 3": ["O -0.700 0.019 0.164", "Si 0.499 0.660 -0.883", "Si 2.692 0.976 -0.060", "Ge -0.076 3.090 -0.318", "H 0.104 0.925 -2.298", "O 0.001 -1.771 -2.081", "O 1.026 -1.051 -1.308", "O -1.580 -4.071 0.528", "O -2.192 1.444 1.921", "O 0.107 -2.183 0.938", "H -1.219 0.615 0.762", "H 3.664 -0.152 -0.143", "H 3.305 2.129 -0.780", "H 2.605 1.369 1.376", "H 0.775 4.115 -1.143", "H -1.540 3.506 -0.693", "H 0.058 3.643 1.143", "H 0.392 -1.767 -2.972", "H -1.268 -4.931 0.854", "H -0.377 -1.260 0.731", "H -1.740 -4.204 -0.421", "H -3.008 1.772 1.512", "H -1.734 2.246 2.219", "H -0.552 -2.952 0.762", "H 0.758 -2.169 0.190"], "intermediate 2": ["O -0.822 0.048 0.303", "Si 0.342 0.570 -0.934", "Si 2.633 0.734 -0.366", "Ge -0.028 3.003 -0.334", "H -0.239 0.826 -2.285", "O -0.497 -1.853 -1.860", "O 0.670 -1.156 -1.298", "O -0.625 -4.066 -0.262", "O -2.244 1.506 1.902", "O -0.731 -2.115 1.593", "H -1.349 0.681 0.898", "H 3.541 -0.395 -0.715", "H 3.186 1.964 -0.999", "H 2.718 0.934 1.109", "H 0.669 3.902 -1.405", "H -1.514 3.493 -0.376", "H 0.496 3.581 1.020", "H -0.249 -1.939 -2.798", "H 0.208 -4.562 -0.289", "H -0.757 -0.879 0.783", "H -0.540 -3.379 -0.966", "H -2.561 2.320 1.478", "H -1.723 1.811 2.663", "H -0.650 -2.904 0.991", "H 0.065 -2.125 2.147"], "saddle 4": ["O -0.301 -0.430 0.663", "Si -0.024 0.675 -0.581", "Si 1.919 1.985 -0.387", "Ge -1.651 2.421 0.132", "H -0.743 0.580 -1.928", "O 1.916 -1.544 -1.227", "O 0.679 -0.629 -1.696", "O -1.122 -2.765 -2.134", "O 0.728 -2.823 0.484", "O -1.374 0.336 3.042", "H -0.714 -0.106 1.504", "H 2.017 2.562 0.984", "H 1.834 3.135 -1.333", "H 3.199 1.273 -0.665", "H -1.684 3.621 -0.860", "H -1.416 3.077 1.528", "H -3.127 1.923 0.186", "H 2.091 -2.054 -2.041", "H 1.462 -2.219 -0.491", "H -0.946 -3.309 -1.351", "H -0.529 -1.992 -2.016", "H 0.234 -1.988 0.739", "H 1.289 -3.053 1.243", "H -1.451 1.304 3.069", "H -2.286 0.019 3.136"], "saddle 5": ["O 0.217 1.754 0.325", "Si -0.716 1.100 -0.858", "Si -0.441 2.350 -2.832", "Ge -2.986 0.654 -0.214", "H -0.089 -0.349 -1.235", "O 0.758 -1.322 -0.853", "O 1.907 -2.645 -0.403", "O 2.942 -1.203 1.626", "O -0.633 -1.946 1.357", "O 0.768 0.174 2.397", "H 0.395 1.228 1.157", "H 0.992 2.389 -3.221", "H -0.929 3.738 -2.617", "H -1.235 1.710 -3.911", "H -3.039 -0.002 1.180", "H -3.782 1.974 -0.171", "H -3.635 -0.289 -1.245", "H 0.189 -1.586 -0.067", "H 2.443 -2.571 -1.211", "H 3.654 -0.651 1.270", "H 2.615 -1.740 0.849", "H -0.288 -1.202 1.903", "H -1.588 -1.793 1.294", "H 0.850 0.505 3.304", "H 1.631 -0.277 2.177"]}, "run_times": ["search by a learned potential (OrbMol-v2) plus a model of solvation (25 atoms): 764 s on 32 vCPUs (Intel Xeon).", "convergence of saddles, with the descents to their ends, by B3LYP-D4 in C-PCM water, in PySCF, 5 runs (25 atoms): 603 to 792 s each on 8 vCPUs (AMD EPYC).", "relaxation of the lowest candidates by B3LYP-D4 in C-PCM water, in PySCF, 5 runs (25 atoms): 106 to 486 s each on 8 vCPUs (AMD EPYC, Intel Xeon).", "vibrations by B3LYP-D4 in C-PCM water, in PySCF, 10 runs (13 to 25 atoms): 114 to 863 s each on 16 vCPUs (AMD EPYC, Intel Xeon).", "def2-TZVPD single points in PySCF, in four functionals in SMD water, and in ωB97M-V also in C-PCM and a vacuum, 14 runs (3 to 25 atoms): 18 to 1,021 s each on 4 vCPUs (AMD EPYC, Intel Xeon).", "search by a learned potential (OrbMol-v2) plus a model of solvation, 3 runs (12 to 13 atoms): 18 to 121 s each on 16 vCPUs (AMD EPYC).", "relaxation of the lowest candidates by B3LYP-D4 in C-PCM water, in PySCF, 5 runs (3 to 13 atoms): 17 to 178 s each on 4 vCPUs (AMD EPYC, Intel Xeon).", "vibrations by B3LYP-D4 in C-PCM water, in PySCF, 4 runs (3 to 13 atoms): 7 to 265 s each on 4 vCPUs (AMD EPYC, Intel Xeon).", "search by a learned potential (OrbMol-v2) plus a model of solvation, 2 runs (3 to 4 atoms): 10 to 60 s each on 4 vCPUs (AMD EPYC)."]}